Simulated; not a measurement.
{"formula": "V2Fe3Pt4", "space_group": "C2/m", "property": "relaxed structure and formation energy", "method": {"name": "r²SCAN", "program": "dft", "known_error": "On magnetic metals in our tests, it missed measured formation enthalpies by 0.08 eV per atom and volumes by 2% on average. Its competing phases and elements may have used any of our builds. Put on one zero, their energies agreed within 0.13 meV per atom in nine of ten, but about one magnetic run in fifty ended in another state."}, "notes": ["A learned potential took the relaxation's first steps, and DFT finished it. No distortion of lower symmetry was looked for, except any that an order of spins or orbitals brings, so the crystal may be unstable against one.", "The values with spin–orbit coupling rest on a further run, with no atom moved and the spins started along c. All the others leave it out.", "The hull is built from a list of measured and predicted phases of these elements, in the same method. Most of those were relaxed by a learned potential and then loosely by DFT, which in a few left the potential's cell as it was.", "In our tests the cohesive energies of 22 transition metals missed by 0.4 eV per atom on average, and a compound carries its elements' errors in proportion.", "The states at the Fermi level are averaged over about 0.1 eV.", "A label such as Fe1 counts that element's sites, in the structure's order.", "The formation energy is relative to bcc V, ferromagnetic bcc Fe and fcc Pt.", "Our list of phases has no other structure of this formula, so none was compared.", "r²SCAN puts the magnetic metals Cr, Fe and Co too low in energy beside many of their compounds, so one that has been made can seem unstable, most of all where that element is among its competing phases. In our tests, the formation energies of CoSb, Co₂P, Zr₂Co, HfCo₂, FeGe, FeSi and Cr₃Si lay about 0.1 to 0.2 eV per atom above measured ones, but those of Pt's alloys with Cr or Fe (CrPt₃, FePt, FePt₃ and Fe₃Pt) lay about as far below.", "r²SCAN can give a metal moments that are too large, or that the real one lacks, and can choose the wrong order."], "structure": {"cell": {"a": 8.556, "b": 3.871, "c": 8.013, "beta": 108.99}, "sites": [["V", "4i", 0.3229, 0, 0.7678], ["Fe", "2a", 0, 0, 0], ["Fe", "4i", 0.3392, 0, 0.4468], ["Pt", "4i", 0.0119, 0, 0.3335], ["Pt", "4i", 0.3357, 0, 0.1109]], "relaxed_in": "r²SCAN", "before_relaxation": {"source": "a calculated one from the Alexandria database", "space_group": "C2/m", "cell": {"a": 8.57, "b": 3.848, "c": 8.015, "beta": 108.57}, "sites": [["V", "4i", 0.3262, 0, 0.7676], ["Fe", "2a", 0, 0, 0], ["Fe", "4i", 0.336, 0, 0.448], ["Pt", "4i", 0.0091, 0, 0.3329], ["Pt", "4i", 0.3334, 0, 0.1118]]}}, "values": {"formation_energy_eV_per_atom": -0.452, "energy_above_hull_meV_per_atom": 41, "cohesive_energy_eV_per_atom": 5.57, "band_gap_eV": 0.0, "states_at_fermi_level_per_eV_per_atom": 0.51, "unenhanced_sommerfeld_coefficient_mJ_per_K2_per_mol_of_atoms": 1.21, "density_g_per_cm3": 13.89, "volume_Å3_per_atom": 13.94, "magnetic_order": "ferrimagnetic", "kind_of_order_is_decided_in_this_method": true, "net_moment_μB_per_formula_unit": 6.02, "formation_energy_with_spin_orbit_eV_per_atom": -0.442, "band_gap_with_spin_orbit_eV": 0.0, "states_at_fermi_level_with_spin_orbit_per_eV_per_atom": 0.53, "dimensions_of_bonding": 3, "is_polar": false, "nearest_neighbours_Å": {"Fe–Fe": 2.6, "V–Fe": 2.62, "Fe–Pt": 2.64}, "neighbours": {"V": "5 Fe (1 at 2.62, 2 at 2.66 and 2 at 2.77 Å) and 7 Pt at 2.67 to 2.76 Å [cuboctahedron]", "Fe1": "8 Pt (2 at 2.64, 4 at 2.71 and 2 at 2.72 Å) and 4 V at 2.77 Å [cuboctahedron]", "Fe2": "3 Fe (1 at 2.60 and 2 at 2.77 Å), 3 V (1 at 2.62 and 2 at 2.66 Å) and 6 Pt (3 at 2.65, 1 at 2.68 and 2 at 2.76 Å) [cuboctahedron]", "Pt1": "6 Fe (1 at 2.64, 3 at 2.65 and 2 at 2.76 Å), 3 V (2 at 2.67 and 1 at 2.71 Å) and 3 Pt (2 at 2.73 and 1 at 2.74 Å) [cuboctahedron]", "Pt2": "4 Fe (1 at 2.68, 2 at 2.71 and 1 at 2.72 Å), 4 Pt (2 at 2.71 and 2 at 2.73 Å) and 4 V (3 at 2.72 and 1 at 2.76 Å) [cuboctahedron]"}, "shortest_distances_of_other_pairs_Å": {"V–V": 3.87}, "lowest_mixture_of_other_formulas": [{"formula": "VFePt2", "space_group": "Pmmn", "share_of_atoms": 0.825, "formation_energy_eV_per_atom": -0.55, "structure_is_by_analogy": true}, {"formula": "Fe8Pt", "space_group": "R-3", "share_of_atoms": 0.143, "formation_energy_eV_per_atom": -0.118, "structure_is_from": "our own calculations"}, {"formula": "VPt", "space_group": "Pmma", "share_of_atoms": 0.032, "formation_energy_eV_per_atom": -0.678, "structure_is_from": "the Materials Project"}], "energy_above_that_mixture_meV_per_atom": 41}, "run_times": {"relaxation_and_ground_state": ["The learned potential PET-OMat, first guess at the structure, which DFT may not use (9 atoms): 8 s on 4 vCPUs (Intel Xeon).", "r²SCAN single point (9 atoms, 72 k-points, spin-polarised): 38 s on 4 vCPUs (AMD EPYC).", "r²SCAN relaxation, 2 runs (spin-polarised): 24 s (9 atoms, 320 k-points, 6 steps) and 61 s (18 atoms, 160 k-points, 7 steps) on 16 vCPUs (AMD EPYC).", "r²SCAN single point (9 atoms, 384 k-points, light settings): 17 s on 4 vCPUs (AMD EPYC).", "r²SCAN single point, 30 runs (spin-polarised): from 10 s (9 atoms, 384 k-points, light settings) to 54 s (18 atoms, 385 k-points) on 16 vCPUs, summing to 13 min.", "r²SCAN single point with band energies (9 atoms, 675 k-points, bands at 482 k-points, spin-polarised): 36 s on 16 vCPUs (AMD EPYC).", "r²SCAN single point with density of states (9 atoms, 144 k-points, 1,152-point k-mesh for the density of states, spin-polarised): 18 s on 16 vCPUs (AMD EPYC).", "r²SCAN+SOC single point with density of states (9 atoms, 144 k-points, 1,152-point k-mesh for the density of states): 53 s on 16 vCPUs (AMD EPYC).", "Together these used 4.3 vCPU-hours."]}}